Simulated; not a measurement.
{"formula": "HfTi3N", "space_group": "Pmn2_1", "property": "surface energy and work function", "of": {"face": "(0 0 1)", "terminations": ["HfTi3, with N at 1.19 Å beneath it as cut", "N, with HfTi3 at 1.20 Å beneath it as cut"]}, "method": {"name": "r²SCAN on a slab", "program": "dft", "known_error": "In our r²SCAN tests, work functions were 0.2 eV too low on average and up to 0.7 (37 faces of 16 crystals), and five elements' mean surface energies within 21% of measurement; compounds' are untested."}, "notes": ["The surface stress is rough: in our test on one face of a metal, it went from 0.8 to 1.9 N/m with the mesh and the thickness.", "The cut breaks 18.7 Hf–Ti (2.97 to 3.06 Å), 18.7 Ti–Ti (2.85 to 3.04 Å), 6.2 Ti–N (2.07 Å) and 3.1 Hf–N (2.20 Å) bonds per nm², for the two new faces together.", "The slab's two sides differ, so its energy and stress are their means, and any pair of numbers is in the order of the terminations.", "The slab is bare and stoichiometric. A learned potential (PET-OMat) chose its cut and starting positions, from which r²SCAN relaxed it, with its middle held. A reconstruction may have been missed, and no other thickness was tried.", "The values leave out spin–orbit coupling."], "structure": {"cell": {"a": 5.983, "b": 5.369, "c": 4.84}, "sites": [["Hf", "2a", 0, 0.1543, 0], ["Ti", "2a", 0, 0.8193, 0.4895], ["Ti", "4b", 0.2476, 0.6409, 0.0013], ["N", "2a", 0, 0.4947, 0.2512]], "relaxed_in": "r²SCAN", "starting_structure": "a calculated one from the Alexandria database", "slab": {"atoms": 30, "thickness_A": 14.5, "surface_cell": {"a": 5.37, "b": 5.98, "gamma": 90.0}}}, "values": {"mean_surface_energy_J_per_m2": 2.47, "work_function_eV": [4.54, 4.45], "mean_tensile_surface_stress_averaged_over_directions_N_per_m": 1.1, "outer_atoms_move_out_from_slab_middle_A": [{"Hf": -0.09, "Ti": -0.07}, {"N": -0.3}]}, "ground_state": {"method": "r²SCAN", "program": "dft", "energy_above_hull_meV_per_atom": 53, "magnetic_order": "none"}, "notes_on_the_results": {"notes": ["Another cut of this face gives 2.47 J/m², as the mean of its two sides."]}, "run_times": {"this_property": ["The learned potential PET-OMat, first guess at the structure, which DFT may not use (10 atoms): 13 s on 4 vCPUs (Intel Xeon).", "The learned potential PET-OMat, screening and relaxations of candidate slabs, 3 runs (at most 112 atoms): from 49 s (1 face) to 5.1 min (14 faces) on 16 vCPUs, summing to 7.1 min.", "r²SCAN relaxation in a fixed cell (30 atoms, 56 k-points, cell with vacuum, 5 steps): 3.2 min on 4 vCPUs (Intel Xeon Platinum 8259CL).", "r²SCAN relaxation in a fixed cell, 3 runs (cell with vacuum): from 91 s (30 atoms, 49 k-points, 8 steps) to 5.8 min (60 atoms, 28 k-points, 7 steps) on 16 vCPUs (Intel Xeon), summing to 11 min.", "r²SCAN single point, 4 runs: from 53 s (10 atoms, 1,540 k-points) to 17 min (30 atoms, 110 k-points, cell with vacuum) on 4 vCPUs, summing to 28 min.", "r²SCAN single point, 4 runs: from 27 s (10 atoms, 1,452 k-points) to 5.0 min (60 atoms, 60 k-points, cell with vacuum) on 16 vCPUs (Intel Xeon), summing to 10 min.", "Together these used 9.6 vCPU-hours.", "These runs were for 4 cuts of its faces together."]}}